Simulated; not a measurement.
{"formula": "RbSmO2", "space_group": "R-3m", "property": "point defect", "of": {"defect": "Zr on Sm's site"}, "method": {"name": "r²SCAN supercell at one k-point, searched from several starting structures in PBEsol, corrected for its size, and set against HSE06's band edges", "program": "VASP 6.6.1, with our DFT code for the band edges and the permittivity, and pydefect 0.10.1 for the correction"}, "notes": ["Charges from +1 to −1 were calculated, in a supercell of 48 atoms whose images lie 9.9 Å apart. There, at one mean-value k-point, away from Γ, VASP relaxed nine defect structures with PBEsol, and then, with r²SCAN, the best at each charge that the defect held. A relaxation stops, often at its first step in the second functional, once it is predicted to gain under 4 meV more in the first or 8 meV in the second, and that gain is counted. One that runs out of steps may have up to 50 meV left. The size correction (after Kumagai and Oba) uses a static permittivity of 10.3 to 19.0 by axis.", "Aligned by the mean electrostatic potential, HSE06's valence-band top lies 0.72 eV below r²SCAN's, and its conduction-band bottom 0.28 eV above r²SCAN's, whose gap is 3.93 eV with the supercell's settings. The 4f electrons of Sm are held in the core, so any band edge, level or trapping that they would bring is left out. Unless it is said below, a deep level stays put while those edges move, so its depth changes by that edge's shift.", "The remaining notes are on the crystal's structure and ground state.", "Sm is calculated as trivalent, with its 4f electrons held in the core, so their moment and levels are left out. Its PAW file is pslibrary's, regenerated with an added f projector that was set by agreement with VASP.", "Sm's empty 4f level may really lie below the conduction band, and narrow the gap.", "The gap in r²SCAN is usually too narrow, unless a real 4f level lies inside it."], "caution": "Some of these results are doubtful; see the notes after them.", "values": {"host_band_gap_eV": 4.93, "stable_charges": [1, 0], "further_charges_may_be_stable": true, "transition_levels": [{"charges": "+1/0", "above_valence_band_eV": 4.65, "below_conduction_band_eV": 0.28, "kind": "electron localised at the defect"}], "formation_energy_with_fermi_level_at_valence_band_top_eV": {"+1": -3.25, "0": 1.4}, "formation_energy_with_fermi_level_in_mid_gap_eV": -0.79, "growth_for_these_energies": {"favours_the_defect": "most", "chemical_potentials_from_elements_at_0_K_eV": {"Zr": -3.24, "Sm": -2.95}, "in_equilibrium_with": ["elemental Rb", "solid Sm₂O₃ from the Materials Project", "solid Rb₂ZrO₃ from the Materials Project"]}, "unpaired_electrons_outside_4f_shells": {"+1": 0, "0": 1}, "capture_of_a_carrier": {"charge_before": 0, "captures": "hole", "zero_phonon_line_eV": 4.65, "relaxation_energy_eV": 0.88, "mean_phonon_energy_meV": 57, "huang_rhys_factor": 15.5, "classical_barrier_to_nonradiative_capture_eV": 4.03, "emission_peak_if_radiative_eV": 3.77, "emission_width_at_300_K_eV": 0.59}}, "structure": {"cell": {"a": 3.582, "c": 19.619}, "sites": [["Rb", "3a", 0, 0, 0], ["Sm", "3b", 0, 0, 0.5], ["O", "6c", 0, 0, 0.2267]], "relaxed_in": "r²SCAN", "starting_structure": "a measured one from the Crystallography Open Database"}, "ground_state": {"method": "r²SCAN", "program": "our DFT code", "energy_above_hull_meV_per_atom": 0, "magnetic_order_without_4f_moments": "none"}, "notes_on_the_results": {"notes": ["At the level (+1/0) the electron is localised on a single Zr (one with 6 O neighbours). Its energy is taken from the orbital that it fills, in the distorted cell with that orbital empty, since r²SCAN would spread it out, and moves with the conduction-band bottom from r²SCAN to HSE06. It isn't known whether the defect can turn negative, since no starting structure put a second electron into the first one's distortion.", "At a charge of +1, it has 6 O at 2.17 Å, where Sm had 6 O at 2.38 Å. At a charge of 0 the defect has the localised electron. 59% of its orbital is on one Zr. The Zr's 6 bonds to O, of 2.17 Å, lengthen by between 0.01 and 0.11 Å.", "At a charge of 0 the defect can capture a hole from the valence-band top, which frees 4.65 eV. The atoms then move, by 1.3 amu^½ Å in mass-weighted distance, and give 0.88 eV to phonons, so the emission peaks at 3.77 eV. Of that relaxation, 0.42 eV is the correction for the cell's size, mostly for the ions' polarisation beyond it. The motion and its forces are only those within the cell. By the forces that set off that motion, the phonons' mean energy is 57 meV, and so the Huang–Rhys factor is 15. That makes the band 0.53 eV wide at half its height in the cold, and 0.59 eV at 300 K. The two states' parabolas cross 4.0 eV up, which is the classical barrier to capture without light. Any error in HSE06's gap passes into these energies. Stiff modes rule the phonons' mean energy, so the Huang–Rhys factor is a lower bound. This isn't the light of a transition within Zr's own d or f shells, which wasn't calculated. The hole is taken from its band's edge, though by this method it first traps itself in this crystal, by 0.49 eV, which would lower the zero-phonon line by as much. In our tests in GaN, this method's emission peaks were 0.15 to 0.9 eV too low.", "Where Zr has a partly filled d or f shell, its levels are less sure, since r²SCAN misplaces such a shell. At a charge of −1 the extra electrons spread widely from each of the search's usual starting structures that settled in PBEsol, whose conduction band lies too low. So three distorted starting structures were relaxed again at a k-point where that band lies 0.27 eV higher. None gave a settled structure with those electrons localised in the gap. A DX centre isn't ruled out.", "O₂ is taken as no richer than at 1000 K and 1 bar, and all else is at 0 K. With the Fermi level less than 3.25 eV above the valence-band top its energy is below zero, so it would form until it had pushed the Fermi level back.", "Only the nearest neighbours are listed, so longer bonds may be left out. HSE06 often makes so wide a gap too narrow, by a few tenths of an eV or, in the widest, by over 2 eV, so levels may lie further from one edge or both than is given, and one just inside the true gap may be missed. The edges' error also passes into the formation energies of charged states, and of those with a shallow or localised carrier.", "Another form of this crystal is 1 meV per atom lower, so this one may be unstable to a distortion that this supercell can't hold."], "on_the_method": {"known_error": "Twenty donors' levels were 0.15 eV from measured ones on average, but the seven deeper than 0.1 eV were 0.4 off and the worst 1.4; formation energies were 0.5 eV off for Schottky and Frenkel pairs, nearly all in halides, and a like calculation of neutral oxygen vacancies was 0.8 eV off."}}, "run_times": {"this_property": ["Our DFT code, r²SCAN single point (4 atoms, 196 k-points): 5 s on 4 vCPUs (Intel Xeon).", "Our DFT code, HSE06 single point with band energies (4 atoms, 81 k-points, bands at 3 k-points): 22 s on 16 vCPUs (Intel Xeon).", "Our DFT code, r²SCAN single point with band energies (4 atoms, 256 k-points, bands at 4 k-points): 4 s on 4 vCPUs (Intel Xeon).", "Our DFT code, r²SCAN DFPT Γ-point phonons, permittivity and Born charges with their ground state (4 atoms, 196 k-points, 256-point k-mesh for the field's response in a reduced basis, 672-point k-mesh for the sum of the electric susceptibility): 3.6 min on 4 vCPUs (Intel Xeon).", "pydefect, finite-size charge corrections, 12 runs: 2 s each on 4 vCPUs (Intel Xeon), summing to 24 s.", "Its runs, timed or not, include those on the perfect crystal, and any on an element, but not those behind its hull of competing phases."]}}